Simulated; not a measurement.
{"material": "amorphous Zn₆₁Ga₂₃Ge₈Si₈ oxide", "family": "amorphous oxide semiconductors", "design": {"base": "Zn", "second": "Ge", "second_percent": 8, "third": "Ga", "third_percent": 23, "fourth": "Si", "fourth_percent": 8}, "nominal_atomic_percent": {"Ga": 10.11, "Ge": 3.52, "O": 56.04, "Si": 3.52, "Zn": 26.81}, "method": "One cell of this glass, which learned potentials quenched from the melt and DFT then relaxed. One cell's values scatter about the glass's. Springs kept the hot anions from pairing. So fast a quench leaves more disorder than a real glass has, and the composition may really crystallise or unmix. VASP then calculated the cells in r²SCAN+rVV10 at one k-point, without spin. A cell counts as relaxed if no force is over 0.15 eV/Å. A learned potential proposes how the ions follow a strain or a field, and directions in which it slides are pinned. That can leave one cell's modulus a fifth too high. The moduli are Voigt's averages, an upper bound. Neighbours are counted within 1.32 times the cation's usual distance to its three nearest anions, and their means are over the cations. The mean bond length averages each kind of bond's median. The formation energy is from the elements' crystals and molecules, whose runs had their own cutoff and k-meshes, with no correction. The electrons' responses are plain r²SCAN's. The spectrum is of independent electrons on a finer mesh, with the empty bands raised by HSE06's shift. Tauc's line is fitted where α is 30,000 to 200,000 per cm, and no gap is given where it ends well below the cells' lowest transitions. The index is at 633 nm, from ε∞ in a finite field, with that spectrum's dispersion.", "check_against_measurements": {"summary": "Against measurements on dense films and bulk glasses of oxides and oxynitrides, this method's mean error, and its root-mean-square error in a change, were: density 1% low and 5% (45 cases); Young's modulus 18% low and 21% (29 cases); index 1% high and 3% (34 cases); dielectric constant κ 3% low and 37% (76 cases); Tauc gap 13% low and 23% (31 cases, and 1 with no value). Over amorphous materials of all sorts, they were 1% high and 2% for 50 bond lengths, and 1% high and 13% for 53 coordination numbers. No formation energy or thermal conductivity was compared.", "properties": {"density": {"bar": "met", "least_change_taken_as_resolved": "12%"}, "Young's modulus": {"bar": "missed, with an error in a change of 21% (23% among films), against a bar of 11% and 64% for predicting no change", "least_change_taken_as_resolved": "26%"}, "refractive index": {"bar": "missed, with an error in a change of 4.1% among films, against a bar of 3.5% and 19% for predicting no change", "least_change_taken_as_resolved": "7%"}, "dielectric constant κ": {"bar": "missed, with an error in a change of 37% (45% among films), against a bar of 15% and 90% for predicting no change", "least_change_taken_as_resolved": "57%"}, "mean bond length": {"bar": "missed, with an error in a change of 2.7% among films, against a bar of 2% and 22% for predicting no change", "least_change_taken_as_resolved": "4%"}, "mean coordination number": {"bar": "missed, with an error in a change of 13% (15% among films), against a bar of 10% and 69% for predicting no change", "least_change_taken_as_resolved": "17%"}}}, "atoms_in_the_cell": {"Ga": 10, "Ge": 3, "O": 55, "Si": 4, "Zn": 26}, "density_g_per_cm3": 5.008, "youngs_modulus_gpa": 75.415, "mean_coordination": 4.279, "mean_bond_length_angstrom": 1.92, "formation_energy_ev_per_atom": -1.868, "bulk_modulus_gpa": 74.435, "shear_modulus_gpa": 28.327, "failures": [], "structure_from_the_learned_potential": {"cubic_cell_side_angstrom": 10.702, "positions_angstrom": {"Ga": [[0.185, 10.671, 0.813], [0.504, 0.823, 4.027], [0.822, 4.195, 1.02], [5.275, 10.547, 2.656], [3.265, 0.31, 4.917], [0.978, 5.134, 4.102], [5.89, 5.385, 0.128], [9.148, 8.056, 7.502], [6.984, 1.633, 5.927], [1.281, 1.759, 9.164]], "Ge": [[9.129, 8.565, 1.958], [2.68, 7.804, 3.793], [9.336, 2.585, 7.653]], "O": [[1.155, 0.469, 2.335], [7.039, 0.054, 5.033], [9.708, 6.947, 2.369], [4.366, 1.065, 9.548], [4.153, 10.632, 6.478], [7.282, 3.286, 4.973], [1.199, 0.793, 7.517], [4.985, 4.233, 9.632], [7.65, 5.979, 10.457], [4.204, 10.201, 1.081], [8.045, 3.752, 8.06], [9.919, 5.063, 4.403], [7.504, 8.164, 8.369], [5.274, 8.164, 6.777], [2.004, 1.709, 4.79], [2.626, 9.43, 4.284], [2.347, 6.307, 7.969], [4.332, 1.062, 3.649], [5.734, 2.39, 7.087], [5.254, 6.943, 0.949], [4.63, 5.031, 6.49], [1.226, 7.002, 4.507], [9.696, 4.03, 1.153], [7.18, 2.148, 10.38], [2.649, 2.776, 8.163], [9.236, 9.77, 3.195], [3.703, 9.078, 9.567], [9.967, 6.52, 8.125], [7.143, 6.062, 7.027], [1.145, 5.833, 0.192], [10.169, 2.333, 9.167], [10.427, 8.876, 0.761], [1.533, 0.343, 10.359], [1.755, 8.928, 6.966], [0.046, 10.371, 5.444], [1.664, 4.188, 2.691], [10.067, 9.563, 7.88], [6.471, 4.263, 1.553], [10.436, 3.244, 6.474], [4.491, 4.149, 4.016], [3.849, 6.666, 4.505], [8.791, 8.061, 5.696], [1.657, 2.968, 10.667], [7.326, 6.097, 3.329], [6.175, 9.849, 10.018], [7.517, 8.584, 1.337], [3.98, 2.446, 1.336], [8.465, 1.257, 6.967], [2.256, 4.612, 5.397], [9.661, 1.778, 3.821], [5.398, 6.758, 8.957], [2.492, 7.681, 2.054], [5.387, 8.95, 3.529], [6.687, 0.803, 1.998], [9.228, 0.749, 0.804]], "Si": [[4.626, 10.296, 10.156], [6.282, 7.271, 7.693], [3.806, 5.126, 5.115], [0.596, 10.099, 6.988]], "Zn": [[6.361, 2.836, 8.859], [6.207, 7.49, 2.606], [8.447, 0.85, 2.735], [3.598, 8.992, 7.608], [6.481, 4.34, 6.478], [6.839, 7.937, 10.299], [1.556, 7.061, 6.444], [1.654, 2.844, 6.443], [2.694, 0.969, 1.197], [3.531, 3.076, 10.196], [8.386, 5.55, 8.69], [3.282, 2.874, 3.14], [8.837, 6.634, 4.468], [0.852, 6.181, 9.096], [4.043, 1.504, 7.625], [8.829, 9.914, 5.154], [0.735, 7.256, 1.348], [5.717, 9.409, 5.414], [6.356, 4.405, 3.51], [9.03, 2.629, 0.085], [3.722, 8.042, 0.593], [8.425, 5.426, 1.618], [7.484, 0.224, 0.115], [4.009, 5.457, 8.304], [5.921, 2.455, 1.207], [9.286, 3.343, 4.803]]}}, "structure_relaxed_by_dft": {"cubic_cell_side_angstrom": 10.615, "positions_angstrom": {"Ga": [[0.201, 10.541, 0.725], [0.528, 0.796, 3.957], [0.795, 4.137, 1.041], [5.255, 10.486, 2.692], [3.256, 0.382, 4.895], [0.813, 5.233, 4.069], [5.945, 5.332, 0.005], [9.202, 8.141, 7.533], [6.788, 1.586, 5.749], [1.288, 1.766, 9.061]], "Ge": [[9.122, 8.416, 2.006], [2.598, 7.881, 3.833], [9.201, 2.502, 7.519]], "O": [[1.129, 0.532, 2.237], [6.919, 0.006, 4.855], [9.683, 6.768, 2.281], [4.316, 1.027, 9.458], [4.119, 10.465, 6.412], [7.147, 3.243, 4.844], [1.447, 0.786, 7.422], [4.96, 4.109, 9.554], [7.745, 5.896, 10.33], [4.206, 10.116, 1.081], [7.963, 3.743, 7.934], [9.702, 5.117, 4.556], [7.571, 7.964, 8.384], [5.301, 8.069, 6.807], [2.009, 1.804, 4.688], [2.426, 9.56, 4.122], [2.516, 6.49, 7.901], [4.416, 1.153, 3.71], [5.591, 2.35, 6.961], [5.307, 6.881, 0.886], [4.595, 4.988, 6.423], [1.099, 7.071, 4.444], [9.597, 3.948, 1.162], [7.11, 2.106, 10.247], [2.636, 2.891, 8.096], [9.291, 9.669, 3.197], [3.67, 8.905, 9.529], [10.132, 6.518, 7.894], [7.212, 6.035, 6.735], [1.263, 5.74, 0.19], [10.065, 2.252, 9.025], [10.372, 8.741, 0.74], [1.569, 0.297, 10.199], [1.721, 8.791, 6.816], [0.035, 10.404, 5.471], [1.548, 4.21, 2.737], [10.118, 9.633, 7.97], [6.481, 4.254, 1.516], [10.329, 3.136, 6.361], [4.308, 4.294, 3.926], [3.737, 6.801, 4.669], [8.753, 8.128, 5.765], [1.618, 2.896, 10.608], [7.192, 6.076, 3.42], [6.135, 9.71, 9.879], [7.487, 8.516, 1.416], [3.938, 2.448, 1.383], [8.268, 1.199, 6.846], [2.123, 4.751, 5.432], [9.58, 1.752, 3.761], [5.516, 6.483, 8.828], [2.515, 7.595, 2.097], [5.176, 8.851, 3.523], [6.651, 0.786, 1.944], [9.157, 0.701, 0.734]], "Si": [[4.584, 10.159, 10.055], [6.351, 7.14, 7.603], [3.692, 5.215, 5.113], [0.694, 10.054, 6.942]], "Zn": [[6.252, 2.69, 8.721], [6.123, 7.447, 2.622], [8.407, 0.794, 2.663], [3.478, 8.458, 7.629], [6.421, 4.265, 6.407], [6.867, 7.854, 10.286], [1.231, 6.917, 6.433], [1.648, 2.917, 6.358], [2.695, 0.948, 1.156], [3.489, 3.058, 10.167], [8.503, 5.512, 8.556], [3.174, 2.886, 3.16], [8.379, 6.485, 4.901], [1.031, 6.222, 9.058], [3.896, 1.408, 7.557], [8.751, 9.937, 5.127], [0.794, 7.149, 1.362], [5.574, 9.328, 5.42], [6.188, 4.394, 3.448], [8.946, 2.59, 0.045], [3.73, 7.946, 0.663], [8.352, 5.355, 1.671], [7.416, 0.188, 0.081], [3.964, 5.268, 8.236], [5.88, 2.445, 1.184], [9.166, 3.326, 4.675]]}}, "run_times": ["melt and quench on the learned potential PET-MAD-S 1.6 (with VASP's single points, to correct its pressure), 6 runs (98 to 100 atoms): 2,087 to 3,681 s each on 16 vCPUs (AMD EPYC, Intel Xeon).", "r²SCAN+rVV10 relaxation in VASP, 6 runs (98 to 100 atoms): 701 to 3,254 s each on 16 vCPUs (AMD EPYC, Intel Xeon).", "r²SCAN response to a field in VASP, 4 runs (98 to 100 atoms): 1,551 to 2,856 s each on 16 vCPUs (AMD EPYC, Intel Xeon).", "r²SCAN+rVV10 force constants in VASP, 4 runs (98 to 100 atoms): 1,398 to 1,737 s each on 16 vCPUs (AMD EPYC, Intel Xeon).", "r²SCAN+rVV10 elastic constants in VASP, 6 runs (98 to 100 atoms): 1,901 to 2,789 s each on 16 vCPUs (AMD EPYC, Intel Xeon).", "HSE06 levels in VASP, 4 runs (98 to 100 atoms): 160 to 454 s each on 16 vCPUs (AMD EPYC).", "r²SCAN optical spectrum in VASP, 4 runs (98 to 100 atoms): 1,174 to 2,484 s each on 16 vCPUs (AMD EPYC, Intel Xeon)."]}